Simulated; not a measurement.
{"formula": "Rb2PaUS6", "space_group": "Fm-3m", "property": "band gap", "method": {"name": "HSE06, without phonons or spin–orbit coupling", "program": "dft", "known_error": "We have no test on such magnets, and in our tests on four magnetic dioxides of actinides HSE06 missed the measured gap by 0.3 eV on average."}, "notes": ["Whether the gap is direct is judged in the zone of the magnetic cell, which is twice as large as the crystal's primitive cell and folds its bands.", "Spin–orbit coupling, which is left out, splits a partly filled f shell, and may change this gap markedly.", "The remaining notes are on the crystal's structure and ground state.", "Few compounds of Pa have been made, so a missing competing phase is likelier than usual.", "A partly filled 5f shell has several states in r²SCAN, and a calculation can end in one that is up to 0.1 eV per atom above the lowest, with another gap and another ranking of the magnetic orders.", "The ground state's moments on uranium are the spins alone, without the orbital moments that spin–orbit coupling brings. The real moments on uranium, and their order, may be quite different, or they may vanish.", "r²SCAN puts the filled 5f levels of uranium too high and the empty ones too low, so the real gap may be much wider than r²SCAN's.", "r²SCAN+rVV10 can choose the wrong magnetic order, or give one to a crystal that really has none."], "structure": {"cell": {"a": 10.424}, "sites": [["Rb", "8c", 0.25, 0.25, 0.25], ["Pa", "4a", 0, 0, 0], ["U", "4b", 0.5, 0.5, 0.5], ["S", "24e", 0.251, 0, 0]], "relaxed_in": "r²SCAN+rVV10", "starting_structure": "a calculated one from the Alexandria database"}, "values": {"band_gap_eV": 1.65, "gap_type": "direct", "least_direct_gap_eV": 1.65, "band_gap_with_spin_orbit_eV": null}, "ground_state": {"method": "r²SCAN+rVV10", "program": "dft", "energy_above_hull_meV_per_atom": 1, "band_gap_eV": 1.04, "band_gap_with_spin_orbit_eV": 0.86, "magnetic_order": "antiferromagnetic"}, "notes_on_the_results": {"notes": ["HSE06 with spin–orbit coupling isn't set up here for magnets. The change that the coupling makes in r²SCAN+rVV10 would leave a gap of 1.48 eV, but what it does to this partly filled shell there needn't hold in HSE06."]}, "run_times": {"this_property": ["HSE06 single point with band energies (20 atoms, 16 k-points, bands at 3 k-points, spin-polarised): 7.2 min on 16 vCPUs (Intel Xeon).", "HSE06 single point with band energies (20 atoms, 16 k-points, bands at 3 k-points, spin-polarised): 4.4 min on 32 vCPUs (AMD EPYC).", "PBEsol+U single point, 3 runs (20 atoms, 4 k-points, spin-polarised): 16 to 57 s each on 4 vCPUs, summing to 93 s.", "PBEsol+U search for the lowest filling of the orbitals (20 atoms, 4 k-points, spin-polarised, light settings): 1.9 min on 4 vCPUs (AMD EPYC).", "Together these used 4.5 vCPU-hours."]}}